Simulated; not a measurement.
{"formula": "Cs2HgSn3S8", "space_group": "P2_12_12_1", "property": "relaxed structure and ground state", "method": {"name": "PBE0", "program": "dft", "in_general": "The crystal is relaxed with density functional theory in a plane-wave PAW code, using PBE0, a hybrid functional with a quarter of exact exchange, with spin. DFT starts from a learned potential's guess (PET-MAD or PET-OMat) where that lies near the starting structure, and from the starting structure too where the guess goes far. A few collinear magnetic orders are tried wherever a moment survives, and the relaxation keeps the starting symmetry unless such an order lowers it. All this is at 0 K, for perfectly ordered crystals, without zero-point energy, spin–orbit coupling, a Hubbard U or long-range dispersion forces. Here r²SCAN relaxes each crystal first and searches its magnetic orders. PBE0 then relaxes it again on a coarser k-mesh, and its energy is corrected to the usual mesh by the change that r²SCAN shows between the two. In HSE06, where we tested it, that leaves an error of about 2 meV per atom in an insulator, and up to 20 in a metal. Where both functionals give a crystal no moments and a gap of over 0.15 eV, and r²SCAN shows that the coarser mesh displaces its structure, that is corrected in the same way.", "caveats": ["PBE0 is meant for wide gaps. In our tests, those that it put under 5 eV were 0.5 eV too wide on average, though ZnO's and AgCl's were a little too narrow."]}, "values": {"volume_Å3_per_atom": 33.95, "density_g_per_cm3": 3.77, "formation_energy_eV_per_atom": -0.714, "band_gap_eV": 3.62, "least_direct_gap_eV": 3.62, "magnetic_order": "none"}, "structure": {"cell": {"a": 7.833, "b": 13.408, "c": 18.103}, "sites": [["Cs", "4a", 0.2315, 0.2067, 0.1581], ["Cs", "4a", 0.2428, 0.1452, 0.5584], ["Hg", "4a", 0.0317, 1.001, 0.3519], ["Sn", "4a", 0.0215, 0.4781, 0.6507], ["Sn", "4a", 0.231, 0.4421, 0.983], ["Sn", "4a", 0.2273, 0.455, 0.3183], ["S", "4a", -0.0098, 0.0893, 0.7422], ["S", "4a", 0.0123, 0.5988, 0.5495], ["S", "4a", 0.0229, 0.8922, 0.2345], ["S", "4a", 0.0275, 0.888, 0.4663], ["S", "4a", 0.2226, 0.8753, 0.8537], ["S", "4a", 0.2288, 0.6185, 0.1528], ["S", "4a", 0.2399, 0.6152, 0.9425], ["S", "4a", 0.2308, 0.627, 0.3599]], "relaxed_in": "PBE0", "starting_structure": "a measured one from the Crystallography Open Database", "before_relaxation": {"space_group": "P2_12_12_1", "cell": {"a": 7.667, "b": 12.341, "c": 17.901}, "sites": [["Cs", "4a", 0.2379, 0.1837, 0.1593], ["Cs", "4a", 0.2458, 0.1368, 0.5541], ["Hg", "4a", 0.0301, 0.9951, 0.3503], ["Sn", "4a", 0.0148, 0.4811, 0.6516], ["Sn", "4a", 0.231, 0.4269, 0.9842], ["Sn", "4a", 0.2344, 0.4534, 0.3196], ["S", "4a", 0.0041, 0.0988, 0.7388], ["S", "4a", 0.0041, 0.6121, 0.5509], ["S", "4a", 0.0246, 0.8854, 0.2294], ["S", "4a", 0.0326, 0.871, 0.4628], ["S", "4a", 0.2288, 0.8666, 0.854], ["S", "4a", 0.231, 0.6222, 0.1593], ["S", "4a", 0.2383, 0.6161, 0.9473], ["S", "4a", 0.2402, 0.6425, 0.3586]]}}, "measured": ["Measured at an unlisted temperature: a = 7.667 Å, b = 12.341 Å and c = 17.901 Å (Morris et al., Chemistry of Materials, 2013; COD 4001814). The relaxed volume is 12.2% larger. In the measured cell, the relaxed fractional coordinates put every atom within 0.29 Å of its measured place. One Cs atom's nearest Cs in the measured crystal lies at 4.38 Å, and in the relaxed one those two lie 5.06 Å apart. Either the calculation or the measurement may be at fault, since published coordinates are often much less sure than the cell."], "notes_on_the_results": {"notes": ["Relaxed Cs₂HgSn₃S₈: space group P2_12_12_1, 56 atoms in the primitive cell, 33.95 Å³ per atom, 3.77 g/cm³", "Neighbours: Cs1 has 9 S at 3.73 to 4.46 Å, 2 Sn at 4.42 and 4.47 Å and 1 Hg at 4.46 Å [2 more S at 4.73 to 4.78 Å]. Cs2 has 9 S at 3.61 to 4.36 Å [1 more S at 5.03 Å]. Hg has 4 S (1 at 2.54, 1 at 2.57 and 2 at 2.58 Å) [HgS₄ tetrahedron, angles 102 to 114°]. Sn1, Sn2 and Sn3 have 4 S at 2.34 to 2.45 Å [SnS₄, with angles of 95 to 119°]. S1 has 2 Sn at 2.41 and 2.45 Å (100° apart) and 2 Cs at 3.85 and 3.94 Å. S2 has 2 Sn at 2.41 and 2.45 Å (101° apart) and 3 Cs (1 at 3.83, 1 at 4.36 and 1 at 4.46 Å). S3 and S5 have 1 Sn at 2.34 to 2.36 Å, 1 Hg at 2.54 to 2.58 Å (Sn–S–Hg 99 to 103°) and 2 Cs at 3.71 to 3.73 Å. S4 has 1 Sn at 2.34 Å, 1 Hg at 2.57 Å (Sn–S–Hg 98°) and 3 Cs (1 at 3.89, 1 at 4.15 and 1 at 4.19 Å). S6 has 1 Sn at 2.35 Å, 1 Hg at 2.58 Å (Sn–S–Hg 109°) and 1 Cs at 3.61 Å. S7 has 2 Sn at 2.43 and 2.45 Å (85° apart) and 3 Cs (1 at 3.80, 1 at 3.84 and 1 at 4.07 Å). S8 has 2 Sn at 2.43 Å (86° apart) and 2 Cs at 3.79 and 4.36 Å. The shortest Sn–Sn distance is 3.30 Å and Hg–Sn 3.71 Å.", "Formation energy: −0.714 eV per atom, from bcc Cs (space group Im-3m), bcc Hg (space group Im-3m; PBE0 puts this form 18 meV per atom lower than α-Hg), grey Sn (space group Fd-3m) and orthorhombic S₈ (space group Fddd).", "Magnetism: no moments.", "r²SCAN had relaxed the crystal to 32.10 Å³ per atom.", "Band gap (PBE0): 3.62 eV, direct, at Γ. On this structure r²SCAN's gap is 2.31 eV, and direct. PBE0 is meant for wide gaps. In our tests, those that it put under 5 eV were 0.5 eV too wide on average, though ZnO's and AgCl's were a little too narrow."]}, "run_times": {"this_calculation": ["The learned potential PET-MAD, first guess at the structure, which DFT may not use (56 atoms): 11 s on 4 vCPUs (Intel Xeon).", "r²SCAN single point, 3 runs (56 atoms): from 32 s (6 k-points, spin-polarised) to 2.7 min (24 k-points) on 16 vCPUs, summing to 3.8 min.", "r²SCAN single point (56 atoms, 4 k-points): 72 s on 4 vCPUs (Intel Xeon).", "r²SCAN relaxation (56 atoms, 6 k-points, 7 steps): 66 s on 16 vCPUs (Intel Xeon).", "PBE0 relaxation (56 atoms, 4 k-points, 8 steps): 3.6 min on 32 vCPUs (AMD EPYC).", "r²SCAN single point with band energies, 2 runs (56 atoms, 6 k-points): 79 s (bands at 31 k-points) and 2.6 min (bands at 19 k-points) on 16 vCPUs.", "PBE0 single point with band energies (56 atoms, 4 k-points, bands at 2 k-points): 8.5 min on 32 vCPUs (Intel Xeon).", "Together these used 8.9 vCPU-hours."]}}